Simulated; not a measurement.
{"property": "XPS core-level shifts at a defect", "host": "zinc-blende GaP", "formula": "GaP", "space_group": "F-43m", "defect": "Si on a site of P", "symbol": "Si_P(-1)", "charge": -1, "series": ["Core-level shifts of Si in zinc-blende GaP", "Core-level shifts of the host's atoms around a guest on a site of P in zinc-blende GaP"], "method": "Every value is calculated by DFT, and not measured, in the plane-wave PAW program VASP 6.6.1. The cell has 216 sites, on a lattice from r²SCAN in our DFT code, with one mean-value k-point, a cutoff of 410 eV, a finer grid for the density than usual and the PAW files Ga_GW, P_GW and Si_GW. The Ga that gets a hole has Ga_d_GW instead, whose d shell is in the valence, both with the hole and without, but not in the relaxation or the table of atoms. The start is the lowest state of this charge in an earlier search of many sites, shapes and spins, in r²SCAN and HSE06. Its relaxation is in the meta-GGA r²SCAN, as a closed shell. That state's bonds, charges and core levels are used to choose at most three atoms, within 5.5 Å of the defect. On that structure, r²SCAN, the screened hybrid HSE06 and the GGA PBEsol give each one's binding energy as the difference of two total energies (ΔSCF), without and with a whole core hole. Its electron leaves the cell, the valence electrons relax, and the atoms and the other core electrons are held. The hole has no spin, and there is no spin–orbit coupling. Such an energy holds a constant of the PAW file, so only its shift is given, from a reference in the same supercell. Our own code aligns each cell with the perfect one by its far atoms' core levels, and takes out the potential of a charged defect's images, as Kumagai and Oba's point charges (Phys. Rev. B 89, 195205) in the crystal's calculated static permittivity. Bader charges are from critic2, with the smooth valence density summed in the whole density's basins, so they can differ from all-electron ones. The warm-ups start from neutral atoms' density, which in a charged cell draws a harmless warning from VASP's mixer (BRMIX).", "definitions": "A positive shift is to a higher binding energy. It's that between two peaks of one sample, with one Fermi level, in the limit of few defects. A defect that moves the Fermi level also moves all the peaks together, which isn't counted. A charged defect's own potential is counted, with no screening by free carriers or by a nearby defect of the other sign. The initial-state part is from the Kohn–Sham core level in the ground state, and the screening part is the rest, which is negative where the electrons screen the hole better than at the reference. The final state is the one that an SCF with a closed shell reached, and there are no satellites, widths or intensities. Few atoms lie beside a dilute defect, so a shift doesn't show that its peak could be seen. A small v is a vacancy.", "lab_check": "This method missed its lab check, whose mark was a mean miss of 25%. On 36 shifts of a host's atom with one or two known bonds changed, r²SCAN's mean miss was 0.63 eV, or 56% of the measured shifts' mean size (59% in HSE06 and 52% in PBEsol). Of the 34 that were measured at 0.3 eV or more, it gave 33 the right sign and 1 almost no shift, but it gave the smaller shift of Si–H in silicon the wrong sign. All are lines of O, C, Si, Ge or As, so no metal's line was checked, and none was measured at a lone defect in a bulk crystal. They are of the same bond at a surface, at an interface or in a film, where its strain, screening and charge differ. Our shift was too large in 13 of the 14 where our defect was charged (mostly O–H), and too small in 15 of the 22 where it was neutral. On 6 shifts between two forms of a guest, mostly in heavily doped or implanted samples, r²SCAN's mean miss was 2.55 eV (89%), with every sign right. Most of that miss is from two shifts in SiO₂ between forms of opposite charge, which it made about 2.5 times too large.", "known_error": "In our tests in r²SCAN, a cell about twice as large moved 35 shifts at 16 charged defects by a mean 0.02 eV (1.5% of their mean size) and at most 0.08, and 12 shifts at 6 neutral ones by a mean 0.04 eV (6%) and at most 0.15, at a deep defect in silicon. A cutoff of 600 eV with harder PAW files for the light elements moved 20 shifts by a mean 0.01 eV (0.7%). Like atoms' core levels in the perfect cells differ by up to 0.04 eV, and mostly by under 0.01, so a shift of under 0.1 eV means little. Searching 61 defects again, with three times the random moves, found a lower state at 7 of their 183 stable charges (4%).", "notes": ["With one k-point, atoms that should be alike beside a deep defect in silicon can differ in their places and shifts, and the most shifted of them is the one given. This host has shown the same error.", "In our tests on a few gas molecules, the frozen core of this PAW file for Si made Si 2p shifts about 10% larger than all-electron ΔSCF's in PySCF with bonds to F or Cl, and about 20% with bonds to O.", "In our tests on a few gas molecules, the frozen core of this PAW file for P made P 2p shifts about 8% larger than all-electron ΔSCF's in PySCF."], "lines": [{"line": "Si 2p", "atom": "Si1", "which": "the defect's own Si", "neighbours_in_r²SCAN": "4 Ga at 2.35 Å", "Bader_charge_in_r²SCAN_e": -0.08, "against": "the line of Si_Ga(+1) in the same crystal", "shift_eV": {"r²SCAN": -3.56, "HSE06": -3.62, "PBEsol": -3.21}, "agreement_between_methods": "The three methods agree on the sign. They span 0.41 eV, or 12% of their mean size.", "parts_in_r²SCAN_eV": {"initial_state": -3.36, "screening": -0.2}, "alignment_and_images_included_in_r²SCAN_eV": -0.42, "reference_sites_in_r²SCAN": [{"neighbours": "4 P at 2.28 Å", "Bader_charge_e": 1.95}]}, {"line": "Ga 2p", "atom": "Ga2", "which": "the Ga whose bonds the defect changes most, or one of several such, which is on or near a site of its own, 2.3 Å from the nearest part of the defect", "neighbours_in_r²SCAN": "1 Si at 2.35 Å and 3 P at 2.37 Å", "Bader_charge_in_r²SCAN_e": 0.56, "against": "the line of Ga in the perfect crystal", "shift_eV": {"r²SCAN": -0.75, "HSE06": -0.76, "PBEsol": -0.69}, "agreement_between_methods": "The three methods agree on the sign. They span 0.07 eV, or 10% of their mean size.", "parts_in_r²SCAN_eV": {"initial_state": -0.68, "screening": -0.07}, "alignment_and_images_included_in_r²SCAN_eV": -0.2, "reference_sites_in_r²SCAN": [{"neighbours": "4 P at 2.36 Å", "Bader_charge_e": 0.8}]}, {"line": "P 2p", "atom": "P9", "which": "of the P at and around the defect, the one with the largest initial-state shift, which is on or near a site of its own, 3.9 Å from the nearest part of the defect", "neighbours_in_r²SCAN": "4 Ga at 2.34 to 2.37 Å", "Bader_charge_in_r²SCAN_e": -0.8, "against": "the line of P in the perfect crystal", "shift_eV": {"r²SCAN": -0.34, "HSE06": -0.34, "PBEsol": -0.32}, "agreement_between_methods": "The three methods agree on the sign. They span 0.02 eV, or 6% of their mean size.", "parts_in_r²SCAN_eV": {"initial_state": -0.33, "screening": -0.01}, "alignment_and_images_included_in_r²SCAN_eV": -0.2, "reference_sites_in_r²SCAN": [{"neighbours": "4 Ga at 2.36 Å", "Bader_charge_e": -0.8}]}], "structure_in_r²SCAN": {"shape": "One Si lies on a 4-fold site of P, with 4 Ga at 2.35 Å.", "largest_force_eV_per_Å": 0.02, "triplet_above_the_closed_shell_at_this_structure_and_k_point_eV": 2.07, "references": {"Si_Ga(+1)": "One Si lies on a 4-fold site of Ga, with 4 P at 2.28 Å."}, "primitive_cell_Å": ["2.7260 -2.7260 0.0000", "-2.7260 0.0000 -2.7260", "2.7260 2.7260 0.0000"], "supercell_matrix": [[-3, -6, -3], [-3, 0, 3], [-3, 0, -3]], "nearest_image_Å": 16.4}, "run_times": ["r²SCAN relaxation in VASP, with core levels and a triplet's single point, 2 runs (216 atoms): 640 to 1,345 s each on 16 vCPUs (AMD EPYC).", "r²SCAN relaxation of the perfect cell in VASP, with core levels (216 atoms): 505 s on 16 vCPUs (AMD EPYC).", "r²SCAN single point in VASP, and its Bader charges in critic2, 3 runs (216 atoms): 792 to 892 s each on 16 vCPUs (AMD EPYC).", "r²SCAN single points without a core hole and with each, in VASP, from a semilocal warm-up, 5 runs (216 atoms): 912 to 1,740 s each on 16 vCPUs (AMD EPYC, Intel Xeon).", "HSE06 single point without a core hole, in VASP, from a semilocal warm-up, 5 runs (216 atoms): 1,458 to 2,144 s each on 16 vCPUs (AMD EPYC, Intel Xeon).", "HSE06 single point with a core hole, in VASP, from a semilocal warm-up, 6 runs (216 atoms): 1,297 to 2,580 s each on 16 vCPUs (AMD EPYC).", "PBEsol single points without a core hole and with each, in VASP, from a semilocal warm-up, 5 runs (216 atoms): 366 to 742 s each on 16 vCPUs (AMD EPYC, Intel Xeon).", "PBEsol single point without a core hole, in VASP, from a semilocal warm-up (216 atoms): 176 s on 16 vCPUs (Intel Xeon)."]}